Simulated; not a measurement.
{"formula": "Pd2HfAl", "space_group": "Fm-3m", "property": "a structure, formation energy and energy above competing phases from up to four learned potentials", "method": {"name": "a look by learned potentials, starting from the crystal as relaxed in r²SCAN", "program": "UPET 0.3.1; MACE 0.3.16; ASE 3.30", "run_in": "the learned potential PET-MAD", "as_run": ["Learned potentials relaxed the crystal again, with its symmetry kept, so the structure and all values here come from their relaxations and not from DFT's. They give no moments and no gap. This is PET-MAD's structure."], "in_general": "Up to four learned potentials, and not DFT, relax the crystal, its elements and its likeliest competing phases: PET-MAD 1.6 and PET-OMATPES, which learned r²SCAN, and PET-OMat and MACE-MPA-0, which learned PBE. The first that suits it gives the values. None has dispersion or tells magnetic orders apart. For nine in ten dense, nonmagnetic crystals, volume was within 1% of r²SCAN's, and energy above competing phases within 25 meV per atom. ASE relaxes each structure, and our own scripts compare their energies. A gas is taken as a solid, with a fixed correction to r²SCAN's gas in the potentials that learned that functional."}, "notes": ["potential | learned from | space group | volume (Å³ per atom) | formation energy (eV per atom) | height above the lowest mixture (meV per atom) | height above the formula's lowest other listed structure (meV per atom)", "Fixed settings of the potentials' relaxations of a crystal and its competing phases, unless a run says otherwise: BFGS moves the atoms and the cell together, in steps of up to 0.15 Å, until the forces are under 0.003 eV/Å or ten energies in a row lie within 0.04 meV per atom. It stops after 300 steps, or fewer in a cell of over 20 atoms, and has then settled only if its energy moved by under 2 meV per atom in the last fifth of those steps."], "values": {"volume_in_a_learned_potential_at_its_own_relaxed_structure_in_Å³_per_atom": 16.24, "formation_energy_in_a_learned_potential_at_its_own_relaxed_structures_in_eV_per_atom": -0.833, "energy_above_competing_phases_in_a_learned_potential_at_its_own_relaxed_structures_in_meV_per_atom": 15}, "structure": {"cell": {"a": 6.386}, "sites": [["Pd", "8c", 0.25, 0.25, 0.25], ["Hf", "4a", 0, 0, 0], ["Al", "4b", 0.5, 0.5, 0.5]], "relaxed_in": "r²SCAN", "starting_structure": "a calculated one from the Materials Project"}, "notes_on_the_results": {"notes": ["Learned potentials relaxed the crystal again, with its symmetry kept, so the structure and all values here come from their relaxations and not from DFT's. They give no moments and no gap. This is PET-MAD's structure.", "Relaxed Pd₂HfAl: space group Fm-3m, 4 atoms in the primitive cell, 16.24 Å³ per atom, 10.69 g/cm³", "{\"group\": \"Fm-3m\", \"cell\": {\"a\": 6.381}, \"sites\": [[\"Pd\", \"8c\", 0.25, 0.25, 0.25], [\"Hf\", \"4a\", 0, 0, 0], [\"Al\", \"4b\", 0.5, 0.5, 0.5]]}", "Neighbours: Pd has 4 Al at 2.76 Å, 4 Hf at 2.76 Å and 6 Pd at 3.19 Å. Hf has 8 Pd at 2.76 Å and 6 Al at 3.19 Å. Al has 8 Pd at 2.76 Å and 6 Hf at 3.19 Å.", "PET-MAD | r²SCAN | Fm-3m | 16.24 | −0.833 | 2 | 15", "PET-OMATPES | r²SCAN | Fm-3m | 16.24 | −0.846 | −1 | 3", "PET-OMat | PBE | Fm-3m | 16.55 | −0.819 | −1 | 0", "MACE-MPA-0 | PBE | Fm-3m | 16.57 | −0.830 | −7 | 5", "Each potential's energies are on its own scale. It relaxed the elements too, and the listed phases that were likeliest to compete: 16 compounds of other formulas and one other structure of this formula. In PET-MAD the energy above these competing phases is 15 meV per atom, which is the height above the lowest other listed structure.", "In PET-MAD and PET-OMATPES, the lowest mixture is 50% HfPdAl (structure by analogy, space group P-62c), 33% HfPd₃ (space group P6_3/mmc) and 17% PdAl (from the Materials Project, space group P2_13), by atoms. In PET-OMat, it is 40% Hf₃Pd₅ (structure by analogy, space group P4/mmm), 30% HfPdAl (structure by analogy, space group P-62c) and 30% PdAl (from the Materials Project, space group P2_13), by atoms. In MACE-MPA-0, it is 42% Hf₇Pd₁₀ (structure by analogy, space group Cmce), 35% PdAl (from the Materials Project, space group P2_13) and 22% HfPdAl (structure by analogy, space group P-62c), by atoms. In PET-MAD, PET-OMATPES and MACE-MPA-0, the formula's lowest other listed structure is Pd₂HfAl (structure by analogy, space group Pmmn). In PET-OMat, it is Pd₂HfAl (structure by analogy, space group Fm-3m, relaxed from Pmmn).", "Relaxing the crystal took 2 steps in PET-MAD, 0 steps in PET-OMATPES (from PET-MAD's result), 2 steps in PET-OMat and 2 steps in MACE-MPA-0."]}, "run_times": {"this_calculation": ["The learned potentials MACE-MPA-0, PET-MAD, PET-OMat and PET-OMATPES, relaxation in each, 23 runs: from 11 s (4 atoms) to 52 s (40 atoms) on 4 vCPUs, summing to 10 min."]}}